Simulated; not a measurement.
{"formula": "PrBO3", "space_group": "Pnma", "property": "point defect", "of": {"defect": "interstitial H"}, "method": {"name": "HSE06 supercell at one k-point, with the atoms held where r²SCAN left them after a search in PBEsol, and corrected for its size", "program": "VASP 6.6.1, with our DFT code for the band gap and the permittivities, and pydefect 0.10.1 for the correction", "known_error": "Hydrogen's levels were 0.09 eV from measured ones on average in eight semiconductors, though in wide gaps it came out deep where a shallow state is also seen."}, "notes": ["Charges from +1 to −1 were calculated, in a supercell of 80 atoms whose images lie 10.1 Å apart. There, at one mean-value k-point, away from Γ, VASP relaxed twelve defect structures with PBEsol, and then, with r²SCAN, the best at each charge that the defect held. A relaxation stops, often at its first step in the second functional, once it is predicted to gain under 4 meV more in the first or 8 meV in the second, and that gain is counted. One that runs out of steps may have up to 50 meV left. The size correction (after Kumagai and Oba) uses a static permittivity of 11.2 to 14.6 by axis.", "Only its likeliest places were calculated, so a lower one may have been missed. Only the nearest neighbours are listed, so longer bonds may be left out.", "The remaining notes are on the crystal's structure and ground state.", "Pr is calculated as trivalent, with its 4f electrons held in the core, so their moment and levels are left out. Its PAW file is pslibrary's, regenerated with an added f projector that was set by agreement with VASP.", "Pr's filled 4f level can really lie above the anions' bands, and narrow the gap greatly.", "The gap in r²SCAN is usually too narrow, unless a real 4f level lies inside it."], "caution": "Some of these results are doubtful; see the notes after them.", "structure": {"cell": {"a": 5.799, "b": 5.074, "c": 8.178}, "sites": [["Pr", "4c", 0.2428, 0.25, 0.0846], ["B", "4c", 0.0837, 0.25, 0.7384], ["O", "4c", 0.0992, 0.25, 0.5717], ["O", "8d", 0.0878, 0.0167, 0.8234]], "relaxed_in": "r²SCAN", "starting_structure": "a calculated one from the Materials Project"}, "values": {"host_band_gap_eV": 6.34, "stable_charges": [1, -1], "transition_levels": [{"charges": "+1/-1", "above_valence_band_eV": 3.99, "below_conduction_band_eV": 2.35}]}, "ground_state": {"method": "r²SCAN", "program": "our DFT code", "energy_above_hull_meV_per_atom": 0, "magnetic_order_without_4f_moments": "none"}, "notes_on_the_results": {"notes": ["VASP then ran HSE06 on three of the defect's structures and on the perfect cell, with the atoms held. Those are the states that were stable in r²SCAN or might become so, and the hybrid hasn't tested any other charge. The valence-band top is the perfect cell's highest level, moved by r²SCAN's step from its k-point to the true top, and the gap of 6.3 eV is HSE06's by our DFT code. The 4f electrons of Pr are held in the core, so any band edge, level or trapping that they would bring is left out.", "As the Fermi level rises through the gap, the defect's charge goes from +1 to −1. (+1/−1) lies 3.99 eV above the valence-band top and 2.35 eV below the conduction-band bottom. It takes more than one electron at once (negative U), and there the charge 0 lies 1.52 eV higher.", "Counting from the valence-band top, the study from r²SCAN's energies, in the same gap, has (+1/−1) at 3.92 eV.", "At a charge of +1, it has 1 O at 1.00 Å. At a charge of −1, it has 1 B at 1.24 Å.", "HSE06 often makes so wide a gap too narrow, by a few tenths of an eV or, in the widest, by over 2 eV, so levels may lie further from one edge or both than is given, and one just inside the true gap may be missed.", "The remaining notes are on the crystal's structure and ground state.", "Only estimates put some other structures of this formula higher, so one may still be lower. They rest on stored DFT results in VASP's r²SCAN, shifted by a fit to the scale of our DFT code's r²SCAN. Only the shift depends on structures that a learned potential relaxed."]}, "run_times": {"this_property": ["Our DFT code, r²SCAN single point (20 atoms, 36 k-points): 9 s on 4 vCPUs (AMD EPYC).", "Our DFT code, HSE06 single point with band energies (20 atoms, 24 k-points, bands at 1 k-point): 40 s on 16 vCPUs (AMD EPYC).", "Our DFT code, r²SCAN single point with band energies (20 atoms, 90 k-points, bands at 4 k-points): 12 s on 4 vCPUs (AMD EPYC).", "Our DFT code, r²SCAN DFPT Γ-point phonons, permittivity and Born charges with their ground state (20 atoms, 36 k-points, 144-point k-mesh for the field's response in a reduced basis): 3.3 min on 16 vCPUs (AMD EPYC).", "pydefect, finite-size charge corrections, 15 runs: 2 to 3 s each on 4 vCPUs, summing to 32 s.", "Its runs, timed or not, include those on the perfect crystal, and the semilocal search for the defect's structures."]}}